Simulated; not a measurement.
{"formula": "InAl3As4", "space_group": "P-43m", "property": "barrier to an ion's migration", "of": {"ion": "Al", "charge": 3, "mechanism": "interstitial", "path": "the easiest"}, "method": {"name": "r²SCAN in a supercell, on paths from nudged elastic bands in the learned potential PET-MAD", "program": "The DFT code, with UPET 0.3.1 and ASE 3.30 for the paths", "known_error": "For insulators' own interstitials we have compared only four barriers with measurements, and plain r²SCAN was 0.2 to 0.4 eV too low for F in three fluorites, and 0.06 for Ag in AgBr; the highest of those barriers is about 1.0 eV."}, "notes": ["The barrier is the least energy, above the lowest form of one isolated interstitial, at which the hops that were found join into an endless path. The energy to make the interstitial, its binding to other defects, and zero-point motion are left out.", "The supercell has 64 atoms and repeats every 11.6 Å, with the crystal's lattice held. The interstitial is made by adding Al³⁺, against a uniform background charge, so no polaron goes with it. A real interstitial may take a lower charge than that.", "The potential's own values, the hops' lengths and the size corrections come from structures that the learned potential PET-MAD relaxed and DFT didn't. The potential was trained on r²SCAN, and has no notion of charge.", "Each energy has its own size correction, for the strain between the defect and its periodic copies, which the potential finds in a cell of 256 atoms.", "The search follows a limited number of forms and hops, and can miss a lower path.", "Fixed settings of the search for hops, unless a run says otherwise: BFGS relaxes the defect's forms to 0.015 eV/Å or for 150 steps, whichever comes first. A band starts with 5 to 9 images between its ends, and has springs of 1 eV/Å² and the improved tangent. FIRE moves it to 0.3 eV/Å or for 25 steps, and then, with its top image climbing and looser limits for the others, to 0.04 eV/Å or for 80 steps. A band that passes a resting place is split there. A top image that hasn't settled is then moved on its own, by BFGS. A hop is given up if its ends relax to other places, if over 0.12 eV/Å is left on its top image, or if an atom jumps over 2.2 Å between images. In a larger cell BFGS relaxes each form and saddle to 0.01 eV/Å or for 110 steps, with a saddle kept from moving along its band. Any band still running 120 minutes into the search is stopped, and so is any relaxation at 180 minutes.", "Fixed settings of DFT's correction of a hop: it takes up to 10 quasi-Newton steps, which start from the potential's force constants and move no atom over 0.2 Å. They end once the next is predicted to change the energy by under 0.02 eV, or 0.06 after the last that is allowed, and that change is added. A saddle whose first forces reach 0.15 eV/Å (rms) is also tested by a step off it, if any step is left.", "The remaining notes are on the crystal's structure and ground state.", "The gap in r²SCAN is typically 20 to 30% too narrow, by our tests."], "values": {"barrier_eV": 1.45, "path_crosses_the_crystal": "in all three directions", "hops_calculated_in_DFT": [{"between": "form B and form C", "length_Å": 2.53, "direction": "along ⟨111⟩", "saddle_above_the_lowest_form_eV": 1.45}], "neighbours_of_the_moving_ion": {"at_the_limiting_saddle": "3 As at 2.46 to 2.50 Å, 2 Al at 2.69 Å and 1 In at 2.74 Å", "nearest_other_atom_there": "As at 3.35 Å", "nearest_As_there_had_they_not_moved": "2.46 to 2.56 Å"}, "size_correction_in_the_barrier_eV": 0.03, "by_the_learned_potential_alone": {"barrier_eV": 1.33, "energies_along_the_limiting_hop_without_size_correction_eV": [0.41, 0.66, 1.12, 1.3, 1.04, 0.69, 0.6], "limiting_hop_bows_by_Å": 0.0}}, "structure": {"cell": {"a": 5.78}, "sites": [["In", "1a", 0, 0, 0], ["Al", "3c", 0, 0.5, 0.5], ["As", "4e", 0.2606, 0.2606, 0.2606]], "relaxed_in": "r²SCAN", "starting_structure": "an ordered model of a disordered alloy, made by putting other elements into a structure from the Materials Project or the Crystallography Open Database and relaxing it with the learned potential PET-OMat"}, "ground_state": {"method": "r²SCAN", "program": "dft", "energy_above_hull_meV_per_atom": 11, "magnetic_order": "none"}, "notes_on_the_results": {"notes": ["As the potential relaxes it, without DFT, the interstitial can rest in several forms. Form A is at (0.50, 0.50, 0.50), with 4 As at 2.46 Å and 6 Al at 3.00 Å. Form B, which is 0.43 eV higher, is at (0.00, 0.00, 0.50), with 4 As at 2.53 Å, 4 Al at 2.99 Å and 2 In at 3.07 Å. Form C, which is 0.74 eV higher, is at (0.26, 0.26, 0.74), with 3 Al at 2.64 Å, 6 As at 2.78 to 3.03 Å and 1 In at 2.78 Å.", "On the potential's interstitial and saddle, r²SCAN found forces of 0.18 eV/Å (rms). Relaxing them in r²SCAN moved atoms by up to 0.47 Å. That took 1 step for the interstitial and 3 steps for the saddle.", "In the supercell the potential has 1.30 eV for the saddle that limits its own easiest path, and on the same structures, with no atom moved, a second potential, PET-OMat, has 0.98 eV."]}, "run_times": {"this_property": ["The learned potential PET-MAD, relaxations and nudged elastic bands for an interstitial's hops (65 atoms, at least 4 paths, minima and saddles relaxed again with 257 atoms): 65 s on 16 vCPUs (Intel Xeon).", "The learned potential PET-MAD, finite-difference Hessian to precondition DFT's steps, 2 runs (65 atoms): 59 to 60 s each on 4 vCPUs (AMD EPYC).", "r²SCAN single point, 7 runs (65 atoms, 1 k-point, charged cell): 30 to 68 s each on 4 vCPUs, summing to 5.4 min.", "Together these used 47 vCPU-minutes."]}}